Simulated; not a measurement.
{"property": "hyperfine couplings of a paramagnetic defect, as ESR and ENDOR would see them", "host": "crystalline InGaZnO₄, with Ga and Zn ordered in rows", "formula": "InGaZnO4", "defect": "an interstitial H next to an interstitial O", "symbol": "H_i–O_i", "charge": 0, "spin_S": "1/2", "method": "Every coupling is calculated by DFT, and not measured, in the plane-wave PAW program VASP 6.6.1 (a patched build), with the tensors as in Szász, Hornos, Marsman and Gali (Phys. Rev. B 88, 075202). Each is under its method's name: the screened hybrid HSE06; DD-PBE0, an unscreened hybrid with a share of 1/ε∞ = 0.247 of exact exchange (with ε∞ from r²SCAN in our DFT code); the meta-GGA r²SCAN; or the GGA PBEsol. With less exact exchange a trapped carrier tends to spread further. The cell has 168 sites, on r²SCAN's lattice from our DFT code, with the Γ point alone, a cutoff of 405 eV and the PAW files Ga_d_GW, H, In_d, O and Zn_GW. The starting structure and the spin came from an earlier search over sites, shapes and spins, in r²SCAN and HSE06 in our DFT code. HSE06 relaxed it at that spin, aiming at forces under 0.05 eV/Å. Each method was then made self-consistent at that one structure and spin, from HSE06's orbitals. The contact term includes VASP's perturbative term for the core's polarisation at O, which VASP finds with a GGA's potential in every method. It leaves out the frozen core's polarisation at Ga, In and Zn. The calculation is scalar-relativistic, with no spin–orbit coupling, and so has no g shift and no orbital term. It has no vibrations either. Nuclear spins, moments and abundances are from EasySpin's table, after Stone (IAEA INDC(NDS)-0658 and 0650). For Zn the quadrupole moment is from Stone's later table (INDC(NDS)-0833).", "lab_check": "For nuclei other than transition-metal guests' own, the method passed its check against 73 measured couplings of 45 centres: HSE06's median error in a coupling's size was 7%, with 65 within 30%. DD-PBE0's was 7%, r²SCAN's 10% and PBEsol's 19%. HSE06's median error in 16 measured quadrupole couplings' sizes was 8%, and 58 of 71 centres had the point group of their source's model. Signs weren't checked, and many of the measured values were read from abstracts or from others' tables. Another 8 measured centres have no finished calculation.", "known_error": "In tests in HSE06 on a few centres, the largest coupling of the atom with the most spin changed by up to 7% in a cell twice as large (5 centres, in SiC, AlN, Si₃N₄ and HfO₂), by up to 3% with a higher cutoff and finer grids (9 centres), and by under 1% when relaxed further (10). In the first two of those tests, weaker couplings changed by up to 11% and 6%. All of those were at the Γ point. For five more centres in smaller cells of InGaZnO₄, In₂O₃ and ZnO, three of them at a mean-value point, the higher cutoff and finer grids changed none by over 4%. In narrower gaps the spin reaches further, and the errors are larger: for Se⁺ in Si, in PBEsol, 512 sites on a mesh changed the nearest Si's coupling by about 20%, and a weaker one by over a factor of two. Each PAW file was tested on a few small radicals or free ions, against all-electron X2C in PySCF in the same functional, with the coupling's operator by our own code. Each isotope below has VASP's error in a for the worst test with s-like spin, and for the worst with pure p or d spin, whose a comes from polarisation alone, where there was such a test. Those errors are percentages of the all-electron HSE06 value, and a positive one lies on the side away from zero. With p or d spin, much of r²SCAN's and PBEsol's difference from HSE06 in a is this error in the core's treatment, so b and the atoms' spins compare the functionals more fairly. The field gradients weren't tested in that way. Quadrupole couplings of B, Zn, Ga, Ge and In may be somewhat off. Searching 61 defects again, with three times the random moves, found a lower state at 7 of their 183 stable charges (4%).", "definitions": "Couplings are for H = S·A·I, with the state's whole spin S, and include the sign of the isotope's magnetic moment. The isotropic part a is the contact term. The axial part b is half of the dipolar principal value of largest size, so an axial tensor has a + 2b along its axis and a − b across it. At g = 2, 28.0 MHz splits a line by 1 mT. Vzz is the electric field gradient's principal value of largest size, and η is |Vxx − Vyy|/|Vzz|. In the methods other than HSE06, b and Vzz are from the principal values whose axes lie nearest to HSE06's. An atom's spin is the net spin, in electrons, of all the space that is nearer to it than to any other atom, so a vacancy's is shared among its neighbours. The parts by angular momentum are those within its PAW sphere, which misses much of a diffuse orbital and can take in some of a neighbour's. Places are in Å from the defect's middle. They and the axes are in the Cartesian frame of the primitive cell below. A small v is a vacancy.", "notes": ["In the search this charge was never the lowest, at any Fermi level in the gap, so it would be seen only out of equilibrium, as after light or irradiation."], "structure_in_HSE06": {"in_words": "One O lies between the sites, with 1 H at 0.97 Å, 1 Ga at 1.86 Å, 2 Zn at 1.97 to 2.20 Å and 1 O at 2.23 Å. One H lies between the sites, with 1 O at 0.97 Å. Those two atoms are 0.97 Å apart. Of the host's other atoms, these have drawn apart: O–Ga from 1.89 to 2.83 Å.", "atoms_as_element_x_y_z_spin": ["O 0.03 0.05 -0.48 0.12", "H -0.03 -0.05 0.48 0.00", "Ga 1.26 1.42 -0.67 0.00", "O -0.28 -1.71 1.41 0.00", "Zn -0.45 -1.85 -0.71 0.00", "O 1.38 1.21 1.32 0.00", "Zn -1.91 1.09 -0.64 0.00", "O 1.62 -1.32 -1.24 0.67", "O -1.91 1.15 1.38 0.00", "O -0.32 2.42 -0.92 0.01", "O -2.21 -0.89 -1.03 0.01", "In 1.35 -0.75 2.52 0.00", "In -1.98 -0.78 2.39 0.00", "O 1.36 1.17 -2.72 0.00", "In -0.30 2.13 2.43 0.00"]}, "spin_on_all_atoms_by_element": {"HSE06": {"Ga": -0.01, "H": 0.0, "In": 0.0, "O": 1.0, "Zn": 0.01}, "DD-PBE0": {"Ga": -0.01, "H": 0.0, "In": 0.0, "O": 1.0, "Zn": 0.01}, "r²SCAN": {"Ga": -0.01, "H": 0.0, "In": 0.0, "O": 0.98, "Zn": 0.02}, "PBEsol": {"Ga": 0.0, "H": 0.01, "In": 0.0, "O": 0.95, "Zn": 0.04}}, "isotopes": {"¹⁷O": {"I": "5/2", "γ/2π_MHz/T": -5.774, "Q_barn": -0.0256, "natural_abundance_percent": 0.038, "tests_on_radicals": {"with s-like spin": {"all_electron_a_in_HSE06_MHz": -275, "VASP's_error_percent": {"HSE06": 3, "r²SCAN": 15, "PBEsol": 6}}, "with pure p spin": {"all_electron_a_in_HSE06_MHz": -58.8, "VASP's_error_percent": {"HSE06": 5, "r²SCAN": 69, "PBEsol": 19}}, "VASP's_error_in_b_in_HSE06_percent": 2}}, "¹H": {"I": "1/2", "γ/2π_MHz/T": 42.577, "natural_abundance_percent": 99.9885, "tests_on_radicals": {"with s-like spin": {"all_electron_a_in_HSE06_MHz": 1440, "VASP's_error_percent": {"HSE06": 0, "r²SCAN": 1, "PBEsol": 0}}}}, "⁶⁹Ga": {"I": "3/2", "γ/2π_MHz/T": 10.248, "Q_barn": 0.171, "natural_abundance_percent": 60.108, "tests_on_radicals": {"with s-like spin": {"all_electron_a_in_HSE06_MHz": 1783, "VASP's_error_percent": {"HSE06": -1, "r²SCAN": -3, "PBEsol": 0}}, "with pure p spin": {"all_electron_a_in_HSE06_MHz": -310, "VASP's_error_percent": {"HSE06": 22, "r²SCAN": 31, "PBEsol": 5}}, "VASP's_error_in_b_in_HSE06_percent": -2}}, "⁶⁷Zn": {"I": "5/2", "γ/2π_MHz/T": 2.669, "Q_barn": 0.122, "natural_abundance_percent": 4.1, "tests_on_radicals": {"with s-like spin": {"all_electron_a_in_HSE06_MHz": 577, "VASP's_error_percent": {"HSE06": -2, "r²SCAN": -1, "PBEsol": 0}}, "VASP's_error_in_b_in_HSE06_percent": 3}}, "¹¹⁵In": {"I": "9/2", "γ/2π_MHz/T": 9.386, "Q_barn": 0.77, "natural_abundance_percent": 95.71, "tests_on_radicals": {"with s-like spin": {"all_electron_a_in_HSE06_MHz": 3007, "VASP's_error_percent": {"HSE06": -3, "r²SCAN": 0, "PBEsol": 1}}, "with pure p spin": {"all_electron_a_in_HSE06_MHz": -489, "VASP's_error_percent": {"HSE06": -3, "r²SCAN": 2, "PBEsol": -2}}, "VASP's_error_in_b_in_HSE06_percent": 0}}}, "about_the_shells": "No symmetry was imposed on the runs. The approximate point group has those of the crystal's operations that keep the nearby atoms within 0.07 Å (0.2 Å in a flexible network, if its bonds match), and the main spins and their couplings within 15%, in HSE06 or on a mesh if one was run. Spins and tensors are averaged over it, since the supercell and its k-point often have less symmetry than the defect. Where they split like nuclei by more than that, the group found is too low. A shell is the nuclei of one element that lie about as far from the defect's middle and whose principal values match within about 5% of the largest, by symmetry or by chance. Its values are their mean, and its place, neighbours and axis are those of one of them. Only the defect's own atoms, those with the most spin and the most strongly coupled are given, and none that lies nearly as close to the defect's image in the next cell. The values are for one frozen structure, whose spin can be gathered on fewer atoms than ESR finds. A real centre that hops or tunnels between like distortions shows their average, and one on another of the host's sites may differ.", "approximate_point_group": "C1", "shells": [{"nucleus": "¹⁷O", "count": 1, "role": "the defect's own", "place_Å": "0.03 0.05 -0.48", "from_the_nearest_atom_with_the_most_spin_Å": 2.23, "neighbours": "1 H at 0.97 Å, 1 Ga at 1.86 Å and 2 Zn at 1.97 to 2.20 Å", "spin_on_each_atom": {"HSE06": 0.121, "DD-PBE0": 0.121, "r²SCAN": 0.138, "PBEsol": 0.15}, "spin_in_its_sphere_in_HSE06": {"s": 0.006, "p": 0.115}, "isotropic_a_MHz": {"HSE06": -39.5, "DD-PBE0": -39.4, "r²SCAN": -41.8, "PBEsol": -28.6}, "core's_part_of_a_in_HSE06_MHz": 19.4, "axial_b_MHz": {"HSE06": -23.6, "DD-PBE0": -23.5, "r²SCAN": -26.6, "PBEsol": -27.7}, "principal_values_in_HSE06_MHz": [-86.7, -16.0, -15.7], "axis_of_b_in_HSE06": "-0.69 0.71 0.18", "quadrupole_coupling_eQVzz/h_MHz": {"HSE06": -5.25, "DD-PBE0": -5.26, "r²SCAN": -5.12, "PBEsol": -4.3}, "η_in_HSE06": 0.25}, {"nucleus": "¹H", "count": 1, "role": "the defect's own", "place_Å": "-0.03 -0.05 0.48", "from_the_nearest_atom_with_the_most_spin_Å": 2.7, "neighbours": "1 O at 0.97 Å", "spin_on_each_atom": {"HSE06": 0.003, "DD-PBE0": 0.003, "r²SCAN": 0.004, "PBEsol": 0.007}, "spin_in_its_sphere_in_HSE06": {"s": -0.002, "p": 0.001}, "isotropic_a_MHz": {"HSE06": -9.39, "DD-PBE0": -9.31, "r²SCAN": -11.1, "PBEsol": -9.46}, "axial_b_MHz": {"HSE06": 7.84, "DD-PBE0": 7.8, "r²SCAN": 8.53, "PBEsol": 8.74}, "principal_values_in_HSE06_MHz": [-22.8, -11.6, 6.28], "axis_of_b_in_HSE06": "-0.24 0.09 0.97"}, {"nucleus": "¹⁷O", "count": 1, "role": "the one with the most spin in HSE06", "place_Å": "1.62 -1.32 -1.24", "neighbours": "1 Ga at 1.82 Å and 2 Zn at 2.05 to 2.20 Å", "spin_on_each_atom": {"HSE06": 0.668, "DD-PBE0": 0.67, "r²SCAN": 0.591, "PBEsol": 0.51}, "spin_in_its_sphere_in_HSE06": {"s": 0.01, "p": 0.575}, "isotropic_a_MHz": {"HSE06": -40.6, "DD-PBE0": -39.2, "r²SCAN": -76.9, "PBEsol": -23.0}, "core's_part_of_a_in_HSE06_MHz": 94.0, "axial_b_MHz": {"HSE06": -108, "DD-PBE0": -109, "r²SCAN": -96.9, "PBEsol": -81.7}, "principal_values_in_HSE06_MHz": [-258, 68.0, 67.6], "axis_of_b_in_HSE06": "-0.56 0.42 0.72", "quadrupole_coupling_eQVzz/h_MHz": {"HSE06": -10.4, "DD-PBE0": -10.4, "r²SCAN": -8.58, "PBEsol": -6.81}, "η_in_HSE06": 0.56}, {"nucleus": "¹⁷O", "count": 1, "place_Å": "3.06 -1.74 -3.02", "from_the_nearest_atom_with_the_most_spin_Å": 2.33, "neighbours": "1 Ga at 1.84 Å and 2 Zn at 1.95 to 2.02 Å", "spin_on_each_atom": {"HSE06": 0.188, "DD-PBE0": 0.186, "r²SCAN": 0.203, "PBEsol": 0.213}, "spin_in_its_sphere_in_HSE06": {"s": 0.008, "p": 0.166}, "isotropic_a_MHz": {"HSE06": -57.9, "DD-PBE0": -57.8, "r²SCAN": -63.2, "PBEsol": -46.5}, "core's_part_of_a_in_HSE06_MHz": 27.1, "axial_b_MHz": {"HSE06": -32.0, "DD-PBE0": -31.9, "r²SCAN": -33.8, "PBEsol": -33.9}, "principal_values_in_HSE06_MHz": [-122, -26.0, -25.7], "axis_of_b_in_HSE06": "-0.54 0.17 0.82", "quadrupole_coupling_eQVzz/h_MHz": {"HSE06": 3.4, "DD-PBE0": 3.4, "r²SCAN": 3.39, "PBEsol": 3.37}, "η_in_HSE06": 0.79}, {"nucleus": "⁶⁹Ga", "count": 1, "place_Å": "3.17 -1.87 -0.47", "from_the_nearest_atom_with_the_most_spin_Å": 1.82, "neighbours": "4 O at 1.82 to 1.86 Å", "spin_on_each_atom": {"HSE06": -0.006, "DD-PBE0": -0.006, "r²SCAN": -0.005, "PBEsol": -0.002}, "spin_in_its_sphere_in_HSE06": {"s": -0.004, "p": -0.005, "d": 0.005}, "isotropic_a_MHz": {"HSE06": -72.7, "DD-PBE0": -72.2, "r²SCAN": -69.5, "PBEsol": -50.3}, "axial_b_MHz": {"HSE06": 2.77, "DD-PBE0": 2.81, "r²SCAN": 2.52, "PBEsol": 2.83}, "principal_values_in_HSE06_MHz": [-75.7, -75.2, -67.1], "axis_of_b_in_HSE06": "0.64 -0.05 0.77", "quadrupole_coupling_eQVzz/h_MHz": {"HSE06": -14.9, "DD-PBE0": -15.0, "r²SCAN": -14.2, "PBEsol": -13.8}, "η_in_HSE06": 0.7}, {"nucleus": "⁶⁹Ga", "count": 1, "place_Å": "4.62 -0.78 -3.12", "from_the_nearest_atom_with_the_most_spin_Å": 3.58, "neighbours": "5 O at 1.84 to 2.17 Å", "spin_on_each_atom": {"HSE06": 0.001, "DD-PBE0": 0.001, "r²SCAN": 0.001, "PBEsol": 0.003}, "spin_in_its_sphere_in_HSE06": {"s": -0.001, "d": 0.002}, "isotropic_a_MHz": {"HSE06": -19.4, "DD-PBE0": -18.8, "r²SCAN": -22.8, "PBEsol": -15.0}, "axial_b_MHz": {"HSE06": 2.14, "DD-PBE0": 2.15, "r²SCAN": 2.27, "PBEsol": 2.52}, "principal_values_in_HSE06_MHz": [-22.0, -21.0, -15.1], "axis_of_b_in_HSE06": "0.68 0.70 0.21", "quadrupole_coupling_eQVzz/h_MHz": {"HSE06": 13.0, "DD-PBE0": 13.0, "r²SCAN": 12.1, "PBEsol": 10.9}, "η_in_HSE06": 0.49}, {"nucleus": "⁶⁷Zn", "count": 1, "place_Å": "1.29 -0.79 -3.19", "from_the_nearest_atom_with_the_most_spin_Å": 2.05, "neighbours": "5 O at 1.96 to 2.05 Å", "spin_on_each_atom": {"HSE06": -0.001, "DD-PBE0": -0.001, "r²SCAN": 0.004, "PBEsol": 0.008}, "spin_in_its_sphere_in_HSE06": {"s": -0.005, "p": -0.005, "d": 0.008}, "isotropic_a_MHz": {"HSE06": -19.5, "DD-PBE0": -19.4, "r²SCAN": -18.8, "PBEsol": -14.4}, "axial_b_MHz": {"HSE06": 0.96, "DD-PBE0": 0.97, "r²SCAN": 1.29, "PBEsol": 1.48}, "principal_values_in_HSE06_MHz": [-21.2, -19.8, -17.6], "axis_of_b_in_HSE06": "-0.15 -0.29 0.95", "quadrupole_coupling_eQVzz/h_MHz": {"HSE06": -12.8, "DD-PBE0": -12.8, "r²SCAN": -12.8, "PBEsol": -13.0}, "η_in_HSE06": 0.05}, {"nucleus": "¹¹⁵In", "count": 1, "place_Å": "2.96 -1.72 -6.12", "from_the_nearest_atom_with_the_most_spin_Å": 5.07, "neighbours": "6 O at 2.16 to 2.24 Å", "spin_on_each_atom": {"HSE06": 0.0, "DD-PBE0": 0.0, "r²SCAN": 0.0, "PBEsol": 0.0}, "isotropic_a_MHz": {"HSE06": -5.5, "DD-PBE0": -5.41, "r²SCAN": -6.59, "PBEsol": -6.42}, "axial_b_MHz": {"HSE06": -0.1, "DD-PBE0": -0.1, "r²SCAN": -0.13, "PBEsol": -0.15}, "principal_values_in_HSE06_MHz": [-5.7, -5.44, -5.36], "axis_of_b_in_HSE06": "0.61 0.57 0.55", "quadrupole_coupling_eQVzz/h_MHz": {"HSE06": 199, "DD-PBE0": 198, "r²SCAN": 189, "PBEsol": 192}, "η_in_HSE06": 0.48}], "agreement_between_methods": {"about": "Each is against HSE06. The overlap is 1 − Σ|s − s′|/Σ(|s| + |s′|) over all atoms, and is 1 where their spins are the same. The counts and the mean are over the shells above that have a principal value of 5 MHz or more in HSE06, and the mean is of the changes' sizes, in the principal value whose axis lies nearest to that of HSE06's largest. DD-PBE0 has nearly HSE06's share of exact exchange in this host, so their agreement is little test.", "DD-PBE0": {"overlap_of_the_atoms'_spins": 1.0, "shells_with_the_same_sign_of_a": "8 of 8", "same_strongest_shell": true, "mean_change_in_the_largest_principal_value_percent": 1}, "r²SCAN": {"overlap_of_the_atoms'_spins": 0.92, "shells_with_the_same_sign_of_a": "8 of 8", "same_strongest_shell": true, "mean_change_in_the_largest_principal_value_percent": 9}, "PBEsol": {"overlap_of_the_atoms'_spins": 0.85, "shells_with_the_same_sign_of_a": "8 of 8", "same_strongest_shell": true, "mean_change_in_the_largest_principal_value_percent": 16}}, "host_crystal": {"space_group": "P2/m", "primitive_cell_Å": ["6.6346 0.0248 0.0275", "-1.6479 2.8543 0.0000", "1.6985 0.9806 8.6074"], "supercell_matrix": [[-2, -3, 1], [0, 3, -1], [-1, -3, -1]], "nearest_image_Å": 13.2}, "run_times": ["a rough start in PBEsol or PBEsol+U, an HSE06 relaxation, and the couplings in HSE06 and then in the three other methods, in VASP (170 atoms): 7,954 s on 32 vCPUs (AMD EPYC)."]}